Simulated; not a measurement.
{"formula": "TlNpVBr6", "space_group": "P-31c", "property": "effective masses", "method": {"name": "r²SCAN+U+rVV10 without spin–orbit coupling or phonons, as the bare bands' conductivity masses, averaged over each edge's carriers at 300 K", "program": "The DFT code and BoltzTraP2 26.3.1"}, "notes": ["A carrier's mass is the harmonic mean over directions.", "The distance to the next band is the least at one k-point, among the states within 0.1 eV of the edge.", "The masses are averaged over magnetic domains.", "The moments are held in their order, which a real crystal may have lost at 300 K. Another order, even of nearly the same energy, can halve or double a heavy mass.", "Values are capped at 50 mₑ. A heavier mass is only rough, and the interpolation's noise can make it far too light.", "These masses can depend strongly on the U, and with the same U two codes differed by a quarter in one of our tests. Real carriers in such a crystal may hop as small polarons, which are left out.", "In reality an actinide's 5f bands are much changed by spin–orbit coupling and by correlation, which are left out, so the figures for any edge that is made of them are only a rough guide.", "The remaining notes are on the crystal's structure and ground state.", "A partly filled 5f shell has several states in r²SCAN, and a calculation can end in one that is up to 0.1 eV per atom above the lowest, with another gap and another ranking of the magnetic orders.", "The ground state's moments on neptunium are the spins alone, without the orbital moments that spin–orbit coupling brings. The real moments on neptunium, and their order, may be quite different, or they may vanish.", "r²SCAN puts the filled 5f levels of neptunium too high and the empty ones too low, so the real gap may be much wider than r²SCAN's, as it was by 1.5 to 2 eV in our tests of three dioxides.", "With spin–orbit coupling a gap in r²SCAN+U+rVV10 is usually too narrow, so it needn't be nearer the real one than the gap without.", "r²SCAN+U+rVV10 can choose the wrong magnetic order, or give one to a crystal that really has none."], "caution": "Some of these results are doubtful; see the notes after them.", "structure": {"cell": {"a": 7.175, "c": 13.883}, "sites": [["Tl", "2b", 0, 0, 0], ["Np", "2c", "1/3", "2/3", 0.25], ["V", "2d", "2/3", "1/3", 0.25], ["Br", "12i", 0.025, 0.3804, 0.6357]], "relaxed_in": "r²SCAN+U+rVV10 (U = 1 eV on V)", "starting_structure": "a calculated one from the Alexandria database"}, "values": {"electron_mass_mₑ": "over 50", "electron_masses_by_direction_mₑ": {"in the ab plane": "over 50", "along c": "over 50"}, "electron_density_of_states_mass_mₑ": 17, "effective_density_of_conduction_states_at_300_K_per_cm3": 1.8e+21, "distance_to_the_next_conduction_band_of_its_spin_eV": 0.0, "hole_mass_mₑ": "over 50", "hole_masses_by_direction_mₑ": {"in the ab plane": 47, "along c": "over 50"}, "hole_density_of_states_mass_mₑ": 15, "effective_density_of_valence_states_at_300_K_per_cm3": 1.5e+21, "distance_to_the_next_valence_band_of_its_spin_eV": 0.0}, "ground_state": {"method": "r²SCAN+U+rVV10", "program": "dft", "energy_above_hull_meV_per_atom": 76, "magnetic_order": "antiferromagnetic"}, "notes_on_the_results": {"notes": ["Electrons: 96 mₑ in the ab plane and 1100 along c, with a harmonic mean of 140. Their density-of-states mass, with all bands and valleys, is 17.2 mₑ. At the edge's own wavevector, the next band of its spin lies 0.01 eV higher. Among the states within 0.1 eV of the edge, that vertical distance falls to zero.", "Holes: 46.8 mₑ in the ab plane and 99 along c, with a harmonic mean of 57. Their density-of-states mass, with all bands and valleys, is 15.1 mₑ. At the edge's own wavevector, the next band of its spin lies 0.02 eV lower. Among the states within 0.1 eV of the edge, that vertical distance falls to zero.", "The gap of these bands, 1.90 eV, is well under HSE06's, 3.67, so their edges may be other states than the real ones, or have other shapes.", "The magnetic cell is twice as large as the crystal's primitive cell. That folds the bands, so the next band can be the same one, brought from another wavevector.", "A check of the slopes at some points suggests that the interpolation makes the electrons about 10% too heavy.", "The remaining notes are on the crystal's structure and ground state.", "In its magnetic order, a distortion strains the crystal by up to 1.1% and shifts atoms by up to 0.06 Å, which is averaged out in the structure that is given.", "The ground state's band edges weren't searched for again with spin–orbit coupling, so its gap with that may be too wide."], "on_the_method": {"known_error": "We have no test on magnets or on bands as narrow as its electrons' and holes', whose masses depend strongly on the functional and the U, and whose real carriers often hop as small polarons."}}, "run_times": {"this_property": ["r²SCAN+U+rVV10 single point with band energies, 8 runs (36 atoms, 48 k-points, spin-polarised): from 5.2 min (bands at 1 k-point) to 65 min (bands at 160 k-points) on 16 vCPUs (Intel Xeon), summing to 3.2 h.", "BoltzTraP2, band interpolation and Boltzmann transport (36 atoms, 32 bands, 28 irreducible k-points): 5 s on 4 vCPUs (Intel Xeon).", "Together these used 52 vCPU-hours."]}}